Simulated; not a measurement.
{"formula": "Mg17IrAl11", "space_group": "Cm", "property": "plasma frequency and Fermi velocity", "method": {"name": "r²SCAN", "program": "The DFT code and BoltzTraP2 26.3.1", "known_error": "In our tests on 28 metals, its plasma frequencies missed the measured ones by 13% in the median and were mostly too high, most of all in the magnets Fe and FeSn, at 1.7 and 2.6 times the measured."}, "notes": ["BoltzTraP2 interpolated the bands from 2211 irreducible k-points. The sums over the Fermi surface are at 300 K, without spin–orbit coupling. The plasma frequency is Drude's, unscreened. All electrons are taken to have one mean free path λ, which isn't calculated. Correlations that make electrons heavier are left out."], "structure": {"cell": {"a": 10.406, "b": 14.75, "c": 8.883, "beta": 125.08}, "sites": [["Mg", "2a", 0, 0, 0], ["Mg", "2a", 0.0018, 0, 0.3662], ["Mg", "2a", 0.3216, 0, 0.0711], ["Mg", "2a", 0.355, 0, 0.707], ["Mg", "2a", 0.6197, 0, 0.6462], ["Mg", "4b", 0.0203, 0.3018, 0.6769], ["Mg", "4b", 0.0513, 0.3622, 0.3645], ["Mg", "4b", 0.2054, 0.2005, 0.0474], ["Mg", "4b", 0.3333, 0.3334, 0.3703], ["Mg", "4b", 0.3438, 0.3452, 0.7491], ["Mg", "4b", 0.4453, 0.158, 0.9615], ["Ir", "2a", 0.8289, 0, 0.5479], ["Al", "2a", 0.6473, 0, 0.2033], ["Al", "4b", 0.0008, 0.182, 0.1754], ["Al", "4b", 0.0869, 0.0905, 0.7229], ["Al", "4b", 0.1888, 0.1826, 0.5507], ["Al", "4b", 0.2283, 0.4083, 0.9969], ["Al", "4b", 0.2787, 0.0897, 0.3584]], "relaxed_in": "r²SCAN", "starting_structure": "a calculated one from the Alexandria database"}, "values": {"plasma_frequency_eV": 3.37, "rms_fermi_velocity_1e5_m_per_s": 4.98, "resistivity_times_mean_free_path_1e-16_ohm_m2": 23.3, "lowest_plasma_frequency_eV": 3.24, "highest_plasma_frequency_eV": 3.53, "resistivity_times_mean_free_path_along_best_axis_1e-16_ohm_m2": 21.2, "resistivity_times_mean_free_path_along_worst_axis_1e-16_ohm_m2": 25.0}, "ground_state": {"method": "r²SCAN", "program": "dft", "energy_above_hull_meV_per_atom": 24, "magnetic_order": "none"}, "notes_on_the_results": {"notes": ["The plasma frequency is 3.53 eV at 11° from the normal to the bc plane, 3.33 along b and 3.24 at 11° from c, with a root mean square of 3.37. On their own k-mesh, these sums have 0.34 states per eV and atom at the Fermi level.", "The resistivity times λ is 21.2 × 10⁻¹⁶ Ω m² at 8° from the normal to the bc plane, 24.0 along b and 25.0 at 8° from c, with a harmonic mean of 23.3."]}, "run_times": {"this_property": ["r²SCAN single point with band energies, 10 runs (29 atoms, 90 k-points): from 26 s (bands at 48 k-points) to 5.1 min (bands at 306 k-points) on 16 vCPUs, summing to 28 min.", "BoltzTraP2, band interpolation and Boltzmann transport, 5 runs (29 atoms): from 3 s (11 bands, 48 irreducible k-points) to 26 s (12 bands, 2,211 irreducible k-points) on 4 vCPUs (AMD EPYC), summing to 42 s.", "Together these used 7.5 vCPU-hours."]}}